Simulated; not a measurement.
{"formula": "Fr2BaZn3F12", "space_group": "R-3m", "property": "orbital make-up of the electronic states", "method": {"name": "r²SCAN, with Löwdin's projections of the states", "program": "our DFT code", "known_error": "In our tests on 61 crystals, our DFT code and VASP agreed within 0.05 eV on a centre and 1 point on a share nine times in ten, but another choice of orbitals often changes a share by 10 to 60% of itself, and typically moves a centre by 0.1 eV, or by 0.3 for an early metal's d and 0.7 for a metal's p."}, "notes": ["Our DFT code projects the states on free atoms' orbitals, made orthogonal by Löwdin's method, and our own script averages over energy, so counts and shares are approximate.", "A shell's centre is the mean energy of the middle 80% of its filled states, over all its element's atoms, and its marks are the means around their 10% and 90% points. Its count includes its share of the bonds, so a formally empty shell has one too.", "What a shell has below the lowest energy that is counted, as in the 2s bands of N, O and F, is left out, so its count can be short.", "In our tests against measurement (in arXiv:1505.05245 and arXiv:2007.11150), r²SCAN put the d states of Zn and Cd 1.6 to 3.2 eV too high.", "Energies are from the Fermi level, and states are counted down to −12 eV, or −17 for Ba 5p and Zn 3d. A shell may have gaps between its marks, so its centre is a mean and needn't be a level. Weight in a distant band can pull a mark far out, and the centre too.", "Densities of states are of both spins, and are converged to about 5%, except beside narrow peaks and in dips. Those at the Fermi level are averaged over about 0.1 eV, so beside a steep edge they take in its tail.", "The empty d shell of Fr isn't projected on, though those of Ca, Sr and Ba are. So the other atoms' figures take in part of that weight, and can read up to about a fifth higher than they would beside one of those three.", "The rest of the states lies in shells that aren't named, such as most elements' outer s, or in no orbital, as between the atoms. Most metals' empty p shells aren't projected on, so their neighbours' counts and shares take in part of that weight.", "The empty d shell of Ba is projected on for the shares, and not for the counts.", "The d shell of Ba is wide enough to take in part of the neighbours' states, so its weight at the Fermi level can be too high.", "These states are calculated without spin–orbit coupling, which would split Ba 5p.", "The remaining notes are on the crystal's structure and ground state.", "Nearly all the compounds of Fr from which the hull is built are copies of like elements' compounds, so a missing competing phase is likelier than usual.", "Without a U, r²SCAN can turn an insulating oxide or halide with moments into a metal.", "r²SCAN can give a metal moments that are too large, or that the real one lacks, and can choose the wrong order."], "caution": "The crystal's structure or ground state is in some doubt; see the notes after the results.", "values": {"filled_shells": {"Ba 5p": {"electrons_per_atom": 5.9, "centre_eV": -9.33, "lower_mark_eV": -9.4, "upper_mark_eV": -8.2}, "Zn 3d": {"electrons_per_atom": 9.7, "centre_eV": -4.35, "lower_mark_eV": -5.5, "upper_mark_eV": -1.6}, "F 2p": {"electrons_per_atom": 5.7, "centre_eV": -2.16, "lower_mark_eV": -4.8, "upper_mark_eV": -1.0}}, "states_at_the_fermi_level_per_eV_per_atom": 0.24, "mean_states_per_eV_per_atom_in_ranges_from_the_fermi_level": {"−1.5 to 0 eV": 0.98, "−0.3 to 0 eV": 0.19, "0 to 0.3 eV": 0.37, "0 to 1.5 eV": 0.074}, "shares_at_the_fermi_level_percent": {"F 2p": 68, "Zn 3d": 29, "the rest": 3}, "states_at_the_fermi_level_per_eV_per_atom_of_its_element": {"Ba 5d": 0.009, "Zn 3d": 0.42, "F 2p": 0.24}}, "structure": {"cell": {"a": 7.621, "c": 18.004}, "sites": [["Fr", "6c", 0, 0, 0.3919], ["Ba", "3a", 0, 0, 0], ["Zn", "9d", 0.5, 0, 0.5], ["F", "18h", 0.1233, 0.8767, 0.1512], ["F", "18h", 0.1513, 0.8487, 0.7293]], "relaxed_in": "r²SCAN", "starting_structure": "a guess, made by putting other elements into another crystal's structure, with its cell estimated from like compounds, by learned potentials and a fit to DFT's volumes"}, "ground_state": {"method": "r²SCAN", "program": "our DFT code", "energy_above_hull_meV_per_atom": 0, "magnetic_order": "ferromagnetic", "kind_of_order_is_decided_in_this_method": false}, "notes_on_the_results": {"notes": ["Within 1.5 eV of the Fermi level the density of states, per eV and atom and averaged over about 0.1 eV, is highest (2.41) at −1.25 eV. It stays above half of that from −2.08 to −1.02 eV, which reaches beyond those 1.5 eV. Within 1.5 eV of the Fermi level it is lowest (0.000) at the upper end of that range.", "The remaining notes are on the crystal's structure and ground state.", "The magnetic order is undecided, since the lowest states are too close to rank with confidence.", "The ground state's Fermi level lies about 0.3 eV below a gap of about 5.9 eV, with 2 holes between them for every 18 atoms."]}, "run_times": {"this_property": ["Our DFT code, r²SCAN single point with density of states, 2 runs (18 atoms, 6×6×6 k-mesh, 11×11×11 k-mesh for the density of states, spin-polarised): 84 to 96 s each on 16 vCPUs (Intel Xeon).", "Of these, the runs added for the analysis of the shells (methods run: r²SCAN) used 26 vCPU-minutes.", "Of these, the runs added for the analysis of the Fermi level (methods run: r²SCAN) used 22 vCPU-minutes.", "A calculation may also rest on runs that weren't added for it."]}}